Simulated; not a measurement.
{"formula": "Mn4Ni15Pd", "space_group": "P4/mmm", "property": "magnetic ground state among collinear orders", "method": {"name": "r²SCAN", "program": "dft", "known_error": "On metals of V to Ni other than oxides and halides in our tests, it told rightly whether a magnet has a net moment or is an antiferromagnet in 82 of 96, made strong magnets' net moments 14% too large on average, and gave moments to 13 of 22 that have no magnetic order. Its competing phases and elements may have used any of our builds. Put on one zero, their energies agreed within 0.13 meV per atom in nine of ten, but about one magnetic run in fifty ended in another state."}, "notes": ["The moments are spins alone, and a site's is that within a sphere whose radius is about 0.4 of its atom's shortest bond.", "A label such as Mn1 counts that element's sites, in the structure's order.", "Moments that are too large can reverse the polarisation's sign, as they do in iron.", "In our tests r²SCAN made most magnetic metals' net moments too large, a few by over half. A weak moment can be several times too large, and even a large one may not be real."], "caution": "Some of these results are doubtful; see the notes after them.", "values": {"magnetic_order": "ferromagnetic", "kind_of_order_is_decided_in_this_method": true, "net_moment_μB_per_formula_unit": 25.14, "magnetisation_T": 1.3, "site_moments_μB": {"Mn1": 3.57, "Mn2": 3.55, "Ni1": 0.82, "Ni2": 0.74, "Ni3": 0.79, "Ni4": 0.74, "Ni5": 0.8, "Ni6": 0.75, "Pd": 0.27}, "spin_polarisation_at_fermi_level_percent": -51, "list_of_orders": [{"order": "parallel spins", "energy_meV_per_magnetic_atom": 0}, {"order": "spins opposed in none of the Mn1–Mn2 pairs at 3.53 Å, none of the Mn2–Mn2 pairs at 3.53 Å, none of the Mn1–Mn1 pairs at 3.56 Å and all at 7.25 Å", "energy_meV_per_magnetic_atom": 8.6}, {"order": "spins opposed in none of the Mn1–Mn2 pairs at 3.53 Å, all of the Mn2–Mn2 pairs at 3.53 Å, none of the Mn1–Mn1 pairs at 3.56 Å and none at 7.25 Å", "energy_meV_per_magnetic_atom": 18.8}, {"order": "spins opposed in all of the Mn1–Mn2 pairs at 3.53 Å, none of the Mn2–Mn2 pairs at 3.53 Å, none of the Mn1–Mn1 pairs at 3.56 Å and none at 7.25 Å", "energy_meV_per_magnetic_atom": 41}]}, "structure": {"cell": {"a": 3.558, "c": 17.847}, "sites": [["Mn", "2g", 0, 0, 0.2032], ["Mn", "2g", 0, 0, 0.4011], ["Ni", "1c", 0.5, 0.5, 0], ["Ni", "2e", 0, 0.5, 0.5], ["Ni", "2h", 0.5, 0.5, 0.2018], ["Ni", "2h", 0.5, 0.5, 0.4006], ["Ni", "4i", 0, 0.5, 0.1031], ["Ni", "4i", 0, 0.5, 0.3017], ["Pd", "1a", 0, 0, 0]], "relaxed_in": "r²SCAN", "starting_structure": "a calculated one from the Alexandria database"}, "ground_state": {"method": "r²SCAN", "program": "dft", "energy_above_hull_meV_per_atom": 27}, "notes_on_the_results": {"notes": ["By their coarse meshes of k-points, the list's energies can be several meV off.", "The polarisation is averaged over about 0.1 eV, and is negative since it favours the minority spin.", "This is the lowest state found from 26 collinear starts. The list's distances and energies, per Mn or Ni atom, are from rougher runs with fewer k-points, on the structure relaxed from parallel spins. With the full k-points, and relaxed only where that promised a gain, the best other state lies 9.7 meV per Mn or Ni atom higher. The list leaves out further states, from +27 up."]}}